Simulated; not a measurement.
{"formula": "ZrVP", "space_group": "Pnma", "property": "surface energy and work function", "of": {"face": "(0 0 1)", "termination": "Zr, with P at 0.26 Å beneath it as cut"}, "method": {"name": "r²SCAN on a slab", "program": "dft", "known_error": "In our r²SCAN tests, work functions were 0.2 eV too low on average and up to 0.7 (37 faces of 16 crystals), and five elements' mean surface energies within 21% of measurement; compounds' are untested."}, "notes": ["The surface stress is rough: in our test on one face of a metal, it went from 0.8 to 1.9 N/m with the mesh and the thickness.", "The cut breaks 25.9 Zr–V (3.00 to 3.12 Å), 17.2 Zr–P (2.67 Å), 8.6 V–P (2.57 Å) and 8.6 Zr–Zr (3.54 Å) bonds per nm², for the two new faces together.", "The slab is bare and stoichiometric. A learned potential (PET-OMat) chose its cut and starting positions, from which r²SCAN relaxed it. A reconstruction may have been missed, and no other thickness was tried."], "structure": {"cell": {"a": 6.612, "b": 3.51, "c": 7.9}, "sites": [["Zr", "4c", 0.0407, 0.25, 0.1691], ["V", "4c", 0.1283, 0.25, 0.5571], ["P", "4c", 0.2612, 0.25, 0.8634]], "relaxed_in": "r²SCAN", "starting_structure": "a calculated one from the Materials Project", "slab": {"atoms": 24, "thickness_A": 15.8, "surface_cell": {"a": 3.51, "b": 6.61, "gamma": 90.0}}}, "values": {"surface_energy_J_per_m2": 2.39, "work_function_eV": 3.8, "tensile_surface_stress_averaged_over_directions_N_per_m": 2.4, "outer_atoms_move_out_from_slab_middle_A": {"Zr": -0.09}}, "ground_state": {"method": "r²SCAN", "program": "dft", "energy_above_hull_meV_per_atom": 0, "magnetic_order": "none"}, "run_times": {"this_property": ["The learned potential PET-OMat, first guess at the structure, which DFT may not use (12 atoms): 12 s on 4 vCPUs (AMD EPYC).", "The learned potential PET-OMat, screening and relaxations of candidate slabs, 3 runs (at most 112 atoms): from 41 s (1 face) to 2.9 min (14 faces) on 16 vCPUs (AMD EPYC), summing to 4.3 min.", "r²SCAN relaxation in a fixed cell, 4 runs (cell with vacuum): from 27 s (24 atoms, 55 k-points, 5 steps) to 65 s (60 atoms, 20 k-points, 5 steps) on 16 vCPUs (AMD EPYC), summing to 2.7 min.", "r²SCAN single point, 7 runs: from 16 s (12 atoms, 1,120 k-points) to 63 s (60 atoms, 42 k-points, cell with vacuum) on 16 vCPUs (AMD EPYC), summing to 3.5 min.", "Together these used 2.8 vCPU-hours.", "These runs were for 4 cuts of its faces together."]}}